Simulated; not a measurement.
{"formula": "ScAlO3", "space_group": "P2_1/m", "property": "effective masses", "method": {"name": "r²SCAN without spin–orbit coupling or phonons, as the bare bands' conductivity masses, averaged over each edge's carriers at 300 K", "program": "The DFT code and BoltzTraP2 26.3.1"}, "notes": ["A carrier's mass is the harmonic mean over directions.", "The distance to the next band is the least at one k-point, among the states within 0.1 eV of the edge.", "Coordinates of k are in the reciprocal axes of the conventional cell.", "The remaining notes are on the crystal's structure and ground state.", "The gap in r²SCAN is typically 20 to 30% too narrow, by our tests."], "caution": "Some of these results are doubtful; see the notes after them.", "structure": {"cell": {"a": 5.157, "b": 3.236, "c": 7.434, "beta": 107.38}, "sites": [["Sc", "2e", 0.0477, 0.25, 0.3257], ["Al", "2e", 0.475, 0.25, 0.8347], ["O", "2e", 0.1943, 0.25, 0.6122], ["O", "2e", 0.6507, 0.25, 0.1063], ["O", "2e", 0.7651, 0.25, 0.7575]], "relaxed_in": "r²SCAN", "starting_structure": "a calculated one from the Alexandria database"}, "values": {"electron_mass_mₑ": 3.1, "electron_masses_by_direction_mₑ": {"along b": 1.4, "at 3° from the normal to the ab plane": 5.9, "at 3° from a": 10}, "electron_density_of_states_mass_mₑ": 4.3, "effective_density_of_conduction_states_at_300_K_per_cm3": 2.2e+20, "conduction_bottom_at": "Γ", "distance_to_the_next_conduction_band_eV": 0.1, "hole_mass_mₑ": 2.9, "hole_masses_by_direction_mₑ": {"at 5° from the normal to the ab plane": 1.6, "at 5° from a": 4.4, "along b": 6.1}, "hole_density_of_states_mass_mₑ": 7.4, "effective_density_of_valence_states_at_300_K_per_cm3": 5e+20, "valence_top_at": "near k = (0, 0.32, 0.5)", "distance_to_the_next_valence_band_eV": 0.0}, "ground_state": {"method": "r²SCAN", "program": "dft", "energy_above_hull_meV_per_atom": 31, "magnetic_order": "none"}, "notes_on_the_results": {"notes": ["The remaining notes are on the crystal's structure and ground state.", "Another structure of this formula, a measured one (COD 1544886) in space group Pnma, lies 17 meV per atom below the crystal."], "on_the_method": {"known_error": "We have no test on bands as narrow as its electrons', whose masses depend strongly on the functional, and whose real carriers often hop as small polarons, while in our tests the holes' masses of nine semiconductors were 13% off HSE06's."}}, "run_times": {"this_property": ["r²SCAN single point with band energies, 2 runs (10 atoms, 80 k-points): 7 s (bands at 2 k-points) and 14 s (bands at 126 k-points) on 4 vCPUs (AMD EPYC).", "r²SCAN single point with band energies, 4 runs (10 atoms, 80 k-points): from 5 s to 7 s (both of those: bands at 320 k-points) on 16 vCPUs (AMD EPYC), summing to 24 s.", "BoltzTraP2, band interpolation and Boltzmann transport (10 atoms, 6 bands, 650 irreducible k-points): 12 s on 4 vCPUs (AMD EPYC).", "Together these used 8.6 vCPU-minutes."]}}